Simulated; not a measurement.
{"formula": "Ni(VO)2(PO4)2·4H2O", "space_group": "I4/m", "property": "band gap", "method": {"name": "HSE06, without phonons or spin–orbit coupling", "program": "dft", "known_error": "In our tests on 44 magnetic insulators of 3d metals, HSE06 missed the measured gap, mostly an edge of absorption, by 0.7 eV on average, and was usually too wide."}, "notes": ["The least direct gap is taken within one spin.", "HSE06's band edges were sought on its k-mesh, at points where the ground state's bands lie at or near their edges, and where its own levels pointed to a narrower gap. So a place that symmetry doesn't fix is usually taken from those bands, and is only rough.", "Excitations within a partly filled d shell can absorb light far below this gap.", "Coordinates of k are in the reciprocal axes of the conventional cell.", "The remaining notes are on the crystal's structure and ground state.", "r²SCAN+U can choose the wrong magnetic order, or give one to a crystal that really has none."], "caution": "The crystal's structure or ground state is in some doubt; see the notes after the results.", "values": {"band_gap_eV": 3.88, "gap_type": "indirect", "valence_top_at": "Γ", "conduction_bottom_at": "zone-boundary point k = (0.5, 0.5, 0)", "least_direct_gap_eV": 4.04, "least_direct_gap_at": "near k = (0.38, 0.01, 0)", "sizes_of_the_largest_moments_within_atomic_spheres_μB": {"Ni": 1.73, "V": 0.72}}, "structure": {"cell": {"a": 6.242, "c": 13.286}, "sites": [["Ni", "2a", 0, 0, 0], ["V", "4e", 0, 0, 0.2758], ["H", "16i", 0.1505, 0.3177, 0.4405], ["P", "4d", 0, 0.5, 0.25], ["O", "4e", 0, 0, 0.1551], ["O", "8h", 0.2005, 0.7407, 0], ["O", "16i", 0.0257, 0.3026, 0.3184]], "relaxed_in": "r²SCAN+U (U = 2.4 eV on Ni and 1 eV on V)", "starting_structure": "a calculated one from the Materials Project"}, "ground_state": {"method": "r²SCAN+U", "program": "dft", "energy_above_hull_meV_per_atom": 0, "band_gap_eV": 2.19, "magnetic_order": "ferromagnetic", "kind_of_order_is_decided_in_this_method": false}, "notes_on_the_results": {"notes": ["Both edges belong to the majority spin.", "The remaining notes are on the crystal's structure and ground state.", "The magnetic order is undecided, since the lowest states are too close to rank with confidence.", "The gap depends on the order: in r²SCAN+U and on the same k-points, another state, with opposed spins and no net moment, has a gap that is 0.20 eV wider."]}, "run_times": {"this_property": ["HSE06 single point with band energies (27 atoms, 32 k-points, bands at 3 k-points, spin-polarised): 49 s on 16 vCPUs (AMD EPYC)."]}}